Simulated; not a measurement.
{"formula": "K2BeSi4O10", "space_group": "P2_1/c", "property": "refractive index and optical absorption", "method": {"name": "r²SCAN by independent particles, moved to HSE06's gap, without excitons, local fields, phonons or spin–orbit coupling", "program": "dft", "known_error": "In our tests on 54 crystals with direct gaps over 1.2 eV, it missed the refractive index measured below the gap by 3% on average, while Abbe numbers were about a quarter too high, and absorption near the edge was often only half the measured."}, "notes": ["The onsets share the error of HSE06's gap. In our tests on 19 crystals other than halides to which it gave over 6 eV, HSE06 missed the measured gap, mostly an edge of absorption, by 0.65 eV on average, and was usually too narrow.", "The remaining notes are on the crystal's structure and ground state.", "The gap in r²SCAN is typically 20 to 30% too narrow, by our tests."], "structure": {"cell": {"a": 6.963, "b": 9.742, "c": 15.048, "beta": 113.83}, "sites": [["K", "4e", 0.1068, 0.076, 0.3656], ["K", "4e", 0.135, 0.124, 0.0904], ["Be", "4e", 0.1518, 0.6334, 0.6944], ["Si", "4e", 0.2971, 0.0743, 0.8349], ["Si", "4e", 0.3325, 0.7353, 0.0655], ["Si", "4e", 0.3527, 0.7166, 0.3696], ["Si", "4e", 0.439, 0.0477, 0.6705], ["O", "4e", 0.0747, 0.0634, 0.8382], ["O", "4e", 0.1773, 0.6755, 0.5946], ["O", "4e", 0.1816, 0.7346, 0.2625], ["O", "4e", 0.2526, 0.7401, 0.9471], ["O", "4e", 0.2761, 0.0789, 0.7217], ["O", "4e", 0.3276, 0.5144, 0.7565], ["O", "4e", 0.3293, 0.5716, 0.0896], ["O", "4e", 0.4226, 0.2141, 0.8874], ["O", "4e", 0.4374, 0.1865, 0.607], ["O", "4e", 0.4423, 0.5591, 0.3893]], "relaxed_in": "r²SCAN", "starting_structure": "a calculated one from the Materials Project"}, "values": {"refractive_index_at_long_wavelengths": 1.52, "electronic_permittivity": 2.32, "refractive_index_at_589_nm": 1.53, "refractive_index_at_589_nm_by_polarisation": {"at 3° from c": 1.53, "along b": 1.53, "nearly perpendicular to the bc plane": 1.54}, "birefringence_at_long_wavelengths": 0.015, "birefringence_at_589_nm": 0.016, "abbe_number": 82, "onset_of_direct_absorption_at_1_per_μm_eV": 7.03, "onset_above_band_gap_eV": 0.45, "onset_of_direct_absorption_at_10_per_μm_eV": 8.62, "direct_absorption_at_589_nm_per_μm": 0, "efficiency_of_an_ideal_solar_cell_0.5_μm_thick_by_direct_absorption_percent": 0.0}, "ground_state": {"method": "r²SCAN", "program": "dft", "energy_above_hull_meV_per_atom": 0, "magnetic_order": "none"}, "notes_on_the_results": {"notes": ["Every transition is moved up by 1.10 eV, which makes the least direct gap 6.59 eV, as in HSE06. That is also its band gap, to within 0.02 eV.", "The transition across r²SCAN's least direct gap, at Γ, is forbidden or nearly so: its Kane energy 2|p|²/m is under 0.01 eV. The first transition at that point whose mean Kane energy is 1 eV or more lies 1.73 eV higher.", "Direct absorption that is under 1 per μm, but can still matter in a thick piece, begins at the least direct gap of 6.59 eV.", "Some polarisation reaches 1 per μm at 6.94 eV, and at 7.29 eV all of them do, a spread of 0.35 eV. The first polarisation lies along b and the last at 38° from a, 90° apart.", "Up to 14 eV, the mean ε₂, smoothed by 0.1 eV, has a peak of 2.3 at 11.8 eV."]}, "run_times": {"this_property": ["HSE06 single point with band energies (68 atoms, 6 k-points, bands at 7 k-points): 43 s on 32 vCPUs (AMD EPYC).", "r²SCAN single point with independent-particle optics (68 atoms, 16 k-points, 392 bands, k·p interpolation between the k-points): 68 s on 16 vCPUs (AMD EPYC).", "r²SCAN single point with independent-particle optics (68 atoms, 16 k-points, 1 k-point for the optics, 126 empty bands): 65 s on 16 vCPUs (Intel Xeon).", "Together these used 58 vCPU-minutes."]}}